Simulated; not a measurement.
{"formula": "LaHfIn6", "space_group": "P4/mmm", "property": "relaxed structure and formation energy", "method": {"name": "r²SCAN", "program": "dft", "known_error": "On alloys and other crystals with few anions or none in our tests, it missed measured formation enthalpies by 0.05 eV per atom and volumes by 1.5% on average. Its competing phases and elements may have used any of our builds. Put on one zero, their energies agreed within 0.13 meV per atom in nine of ten, but about one magnetic run in fifty ended in another state."}, "notes": ["A learned potential took the relaxation's first steps, and DFT finished it. No distortion of lower symmetry was looked for, except any that an order of spins or orbitals brings, so the crystal may be unstable against one.", "The values with spin–orbit coupling rest on a further run, with no atom moved. All the others leave it out.", "The hull is built from a list of measured and predicted phases of these elements, in the same method. Most of those were relaxed by a learned potential and then loosely by DFT, which in a few left the potential's cell as it was.", "In our tests the cohesive energies of 22 transition metals missed by 0.4 eV per atom on average, and a compound carries its elements' errors in proportion.", "The states at the Fermi level are averaged over about 0.1 eV.", "A label such as In1 counts that element's sites, in the structure's order.", "The formation energy is relative to double hcp La, hcp Hf and tetragonal In.", "Our list of phases has no other structure of this formula, so none was compared."], "structure": {"cell": {"a": 4.639, "c": 9.116}, "sites": [["La", "1a", 0, 0, 0], ["Hf", "1b", 0, 0, 0.5], ["In", "1c", 0.5, 0.5, 0], ["In", "1d", 0.5, 0.5, 0.5], ["In", "4i", 0, 0.5, 0.2662]], "relaxed_in": "r²SCAN", "before_relaxation": {"source": "a calculated one from the Alexandria database", "space_group": "P4/mmm", "cell": {"a": 4.673, "c": 9.162}, "sites": [["La", "1a", 0, 0, 0], ["Hf", "1b", 0, 0, 0.5], ["In", "1c", 0.5, 0.5, 0], ["In", "1d", 0.5, 0.5, 0.5], ["In", "4i", 0, 0.5, 0.2652]]}}, "values": {"formation_energy_eV_per_atom": -0.37, "energy_above_hull_meV_per_atom": 41, "cohesive_energy_eV_per_atom": 3.46, "band_gap_eV": 0.0, "states_at_fermi_level_per_eV_per_atom": 0.39, "unenhanced_sommerfeld_coefficient_mJ_per_K2_per_mol_of_atoms": 0.92, "density_g_per_cm3": 8.52, "volume_Å3_per_atom": 24.52, "magnetic_order": "none", "formation_energy_with_spin_orbit_eV_per_atom": -0.373, "band_gap_with_spin_orbit_eV": 0.0, "states_at_fermi_level_with_spin_orbit_per_eV_per_atom": 0.39, "dimensions_of_bonding": 3, "is_polar": false, "nearest_neighbours_Å": {"Hf–In": 3.15, "In–In": 3.15, "La–In": 3.28}, "neighbours": {"La": "12 In (4 at 3.28 and 8 at 3.36 Å) [cuboctahedron]", "Hf": "12 In (8 at 3.15 and 4 at 3.28 Å) [cuboctahedron]", "In1": "4 La at 3.28 Å and 8 In at 3.36 Å [cuboctahedron]", "In2": "8 In at 3.15 Å and 4 Hf at 3.28 Å [cuboctahedron]", "In3": "2 Hf at 3.15 Å, 8 In (2 at 3.15, 4 at 3.28 and 2 at 3.36 Å) and 2 La at 3.36 Å [cuboctahedron]"}, "lowest_mixture_of_other_formulas": [{"formula": "Hf2In5", "space_group": "P4/mbm", "share_of_atoms": 0.438, "formation_energy_eV_per_atom": -0.251, "structure_is_from": "the Materials Project"}, {"formula": "LaIn3", "space_group": "P6_3/mmc", "share_of_atoms": 0.417, "formation_energy_eV_per_atom": -0.598, "structure_is_by_analogy": true}, {"formula": "LaIn6", "space_group": "P4/nbm", "share_of_atoms": 0.146, "formation_energy_eV_per_atom": -0.353, "structure_is_by_analogy": true}], "energy_above_that_mixture_meV_per_atom": 41}, "notes_on_the_results": {"notes": ["No lower state came from starting with parallel or opposed spins."]}, "run_times": {"relaxation_and_ground_state": ["The learned potential PET-MAD, first guess at the structure, which DFT may not use (8 atoms): 13 s on 4 vCPUs (AMD EPYC).", "r²SCAN single point, 11 runs: from 9 s (8 atoms, 192 k-points, light settings) to 27 s (16 atoms, 98 k-points, spin-polarised, light settings) on 4 vCPUs (AMD EPYC), summing to 2.8 min.", "r²SCAN single point (16 atoms, 128 k-points, spin-polarised, light settings): 14 s on 16 vCPUs (AMD EPYC).", "r²SCAN relaxation (8 atoms, 192 k-points, 5 steps): 17 s on 4 vCPUs (AMD EPYC).", "r²SCAN relaxation (8 atoms, 486 k-points, 4 steps): 11 s on 16 vCPUs (AMD EPYC).", "r²SCAN single point with band energies (8 atoms, 216 k-points, bands at 121 k-points): 22 s on 4 vCPUs (AMD EPYC).", "r²SCAN single point with density of states (8 atoms, 128 k-points, 1,024-point k-mesh for the density of states): 20 s on 4 vCPUs (AMD EPYC).", "r²SCAN+SOC single point with density of states (8 atoms, 128 k-points, 1,024-point k-mesh for the density of states): 25 s on 16 vCPUs (AMD EPYC).", "Together these used 29 vCPU-minutes."]}}